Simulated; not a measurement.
{"formula": "CuSnTeO6", "space_group": "C2/c", "property": "refractive index and optical absorption", "method": {"name": "r²SCAN by independent particles, moved to HSE06's gap, without excitons, local fields, phonons or spin–orbit coupling", "program": "dft", "known_error": "We have no test on magnets, and in our tests on 54 other crystals with direct gaps over 1.2 eV, it missed the refractive index measured below the gap by 3% on average."}, "notes": ["The onsets share the error of HSE06's gap. In our tests on nine magnetic oxides of copper, HSE06's gap was always wider than the measured one, by 1.4 eV on average.", "The remaining notes are on the crystal's structure and ground state.", "r²SCAN can choose the wrong magnetic order, or give one to a crystal that really has none."], "caution": "Some of these results are doubtful; see the notes after them.", "structure": {"cell": {"a": 5.086, "b": 9.291, "c": 9.004, "beta": 90.58}, "sites": [["Cu", "4a", 0, 0, 0], ["Sn", "4e", 0, 0.3067, 0.25], ["Te", "4e", 0, 0.6348, 0.25], ["O", "8f", 0.1587, 0.4816, 0.3661], ["O", "8f", 0.1665, 0.2183, 0.8652], ["O", "8f", 0.1846, 0.1426, 0.3735]], "relaxed_in": "r²SCAN", "starting_structure": "a calculated one from the Alexandria database"}, "values": {"refractive_index_at_long_wavelengths": 1.98, "electronic_permittivity": 3.91, "refractive_index_at_589_nm": 2.04, "refractive_index_at_589_nm_by_polarisation": {"at 44° from b": 2.01, "at 46° from b": 2.02, "at 23° from a": 2.07}, "birefringence_at_long_wavelengths": 0.057, "birefringence_at_589_nm": 0.063, "abbe_number": 21, "onset_of_direct_absorption_at_1_per_μm_eV": 3.51, "onset_above_band_gap_eV": 0.16, "onset_of_direct_absorption_at_10_per_μm_eV": 3.6, "direct_absorption_at_589_nm_per_μm": 0, "efficiency_of_an_ideal_solar_cell_0.5_μm_thick_by_direct_absorption_percent": 1.2}, "ground_state": {"method": "r²SCAN", "program": "dft", "energy_above_hull_meV_per_atom": 82, "magnetic_order": "antiferromagnetic"}, "notes_on_the_results": {"notes": ["Every transition is moved up by 2.22 eV, which makes the least direct gap 3.49 eV, as in HSE06. The band gap in HSE06 is 3.35 eV, and without phonons nothing is absorbed between the two.", "The transition across r²SCAN's least direct gap is forbidden or nearly so: its Kane energy 2|p|²/m is under 0.01 eV. No transition at that point up to 3.0 eV higher has a mean Kane energy of 1 eV.", "The polarisations' onsets lie close together: their spread, from where one reaches 1 per μm to where all do, is 0.06 eV.", "Up to 10 eV, the mean ε₂, smoothed by 0.1 eV, has peaks of 1.4 at 3.7 eV, 1.9 at 4.2 eV and 2.4 at 6.2 eV.", "The shift exceeds the gap that it corrects, so the strength of the absorption near the edge is uncertain. Where that absorption is strong, the index is uncertain too, even at long wavelengths. In a magnet one shift for all transitions is crude, and those within an ion's own shell, which colour many such crystals, are missing. If p, d or f levels of Te form a band edge, spin–orbit coupling mixes them, which can brighten a weak or forbidden transition, though not one that parity forbids.", "The remaining notes are on the crystal's structure and ground state.", "The crystal's relaxation began in space group P-31c with 18 atoms in the primitive cell, and didn't keep that symmetry.", "Against the structure on which the magnetic orders were first compared, the lowest one's relaxation strains the crystal by up to 2.9% and shifts atoms by up to 0.36 Å.", "Without a U, the gap in r²SCAN of a compound with moments on an open d shell can be several times too narrow."]}, "run_times": {"this_property": ["HSE06 single point with band energies (72 atoms, 4 k-points, bands at 8 k-points, spin-polarised): 2.7 min on 32 vCPUs (AMD EPYC).", "r²SCAN single point with independent-particle optics (72 atoms, 56 k-points, 532 bands, k·p interpolation between the k-points, spin-polarised): 6.7 min on 16 vCPUs (AMD EPYC).", "r²SCAN single point with independent-particle optics (72 atoms, 56 k-points, 1 k-point for the optics, 88 empty bands, spin-polarised): 3.9 min on 16 vCPUs (AMD EPYC).", "Together these used 4.3 vCPU-hours."]}}